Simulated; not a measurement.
{"formula": "La3Au7Si4", "space_group": "C2/m", "property": "orbital make-up of the electronic states", "method": {"name": "r²SCAN, with Löwdin's projections of the states", "program": "our DFT code", "known_error": "In our tests on 61 crystals, our DFT code and VASP agreed within 0.05 eV on a centre and 1 point on a share nine times in ten, but another choice of orbitals often changes a share by 10 to 60% of itself, and typically moves a centre by 0.1 eV, or by 0.3 for an early metal's d and 0.7 for a metal's p."}, "notes": ["Our DFT code projects the states on free atoms' orbitals, made orthogonal by Löwdin's method, and our own script averages over energy, so counts and shares are approximate.", "A shell's centre is the mean energy of the middle 80% of its filled states, over all its element's atoms, and its marks are the means around their 10% and 90% points. Its count includes its share of the bonds, so a formally empty shell has one too.", "Energies are from the Fermi level, and states are counted down to −12 eV, or −17 for La 5d and Si 3p. A shell may have gaps between its marks, so its centre is a mean and needn't be a level. Weight in a distant band can pull a mark far out, and the centre too.", "Densities of states are of both spins, and are converged to about 5%, except beside narrow peaks and in dips. Those at the Fermi level are averaged over about 0.1 eV, so beside a steep edge they take in its tail.", "The rest of the states lies in shells that aren't named, such as most elements' outer s, or in no orbital, as between the atoms. Most metals' empty p shells aren't projected on, so their neighbours' counts and shares take in part of that weight.", "The d shell of La is wide enough to take in part of the neighbours' states, so its weight in the filled states and at the Fermi level can be too high.", "The f shell of La is empty in the free atom, so its count is mixed in from other states, and its weight in the filled states and at the Fermi level depends much on the projection.", "These states are calculated without spin–orbit coupling, which would split Au 5d."], "structure": {"cell": {"a": 16.512, "b": 4.399, "c": 9.649, "beta": 126.07}, "sites": [["La", "2a", 0, 0, 0], ["La", "4i", 0.3117, 0, 0.3073], ["Au", "2c", 0, 0, 0.5], ["Au", "4i", 0.1562, 0, 0.4125], ["Au", "4i", 0.3291, 0, 0.9696], ["Au", "4i", 0.489, 0, 0.7089], ["Si", "4i", 0.1244, 0, 0.8417], ["Si", "4i", 0.3341, 0, 0.7117]], "relaxed_in": "r²SCAN", "starting_structure": "a calculated one from the Alexandria database"}, "values": {"filled_shells": {"La 5d": {"electrons_per_atom": 2.3, "centre_eV": -3.03, "lower_mark_eV": -7.7, "upper_mark_eV": -0.4}, "La 4f": {"electrons_per_atom": 0.2, "centre_eV": -2.36, "lower_mark_eV": -6.0, "upper_mark_eV": -0.3}, "Au 5d": {"electrons_per_atom": 9.6, "centre_eV": -5.05, "lower_mark_eV": -6.4, "upper_mark_eV": -3.3}, "Si 3p": {"electrons_per_atom": 3.1, "centre_eV": -3.26, "lower_mark_eV": -6.6, "upper_mark_eV": -0.6}}, "states_at_the_fermi_level_per_eV_per_atom": 0.37, "mean_states_per_eV_per_atom_in_ranges_from_the_fermi_level": {"−1.5 to 0 eV": 0.48, "−0.3 to 0 eV": 0.37, "0 to 0.3 eV": 0.41, "0 to 1.5 eV": 0.36}, "shares_at_the_fermi_level_percent": {"La 5d": 36, "Si 3p": 27, "Au 5d": 12, "La 4f": 4, "the rest": 20}, "states_at_the_fermi_level_per_eV_per_atom_of_its_element": {"La 5d": 0.63, "La 4f": 0.077, "Au 5d": 0.09, "Si 3p": 0.35}}, "ground_state": {"method": "r²SCAN", "program": "our DFT code", "energy_above_hull_meV_per_atom": 75, "magnetic_order": "none"}, "notes_on_the_results": {"notes": ["Within 1.5 eV of the Fermi level the density of states, per eV and atom and averaged over about 0.1 eV, is highest (0.61) at the upper end of that range. Within 1.5 eV of the Fermi level it is lowest (0.23) at +0.80 eV."]}, "run_times": {"this_property": ["Our DFT code, r²SCAN single point with density of states (14 atoms, 9×9×9 k-mesh, 16×16×16 k-mesh for the density of states): 7.9 min on 16 vCPUs (AMD EPYC)."]}}